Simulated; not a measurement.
{"material": "amorphous SiO₂/largely crystalline HfO₂ with an oxide layer of 50% Al and 50% Ti, at 3.6×10¹⁴ cations/cm²", "family": "thinner and thicker dipole layers between amorphous silica and largely crystalline hafnia", "design": {"dopant": "Al", "codopant": "Ti", "share": 50, "cations": 4}, "added_cations_1e14_per_cm2": {"Al": 1.81, "Ti": 1.81}, "method": "Learned potentials made this structure. NEP89 quenched the two films, and PET-MAD relaxed them, and then, with every mass set to 25 u, melted the middle of the stack at 5000 K, held it at 3200 K for 4.5 ps, cooled it to 1400 K in 9 ps and then to 100 K, and relaxed it. r²SCAN at 500 eV (PAW, Γ point, dipole correction) then relaxed it for up to 12 steps, towards 0.12 eV/Å. Atoms tagged 0 stayed where the potentials put them, and those tagged 2 moved as one body. The undoped stacks' and crystalline oxides' values were calculated beforehand in the DFT code, with the same PAW files. A threshold shift is the vacuum step of a blank, which is the same stack with a layer of HfO₂, less this stack's. The blank's layer has as many cations as this one. What HSE06 adds to the blank is taken from a blank with eight. No cell was tested for whether bonds still join the silica to the hafnia.", "check_against_measurements": "At this dose the method failed its check. With La, Al and Y, mean shifts from the blank were 0.165 V off, where predicting no shift gives 0.166, though the three came out in the measured order. From the stack with no layer, which wasn't the check's zero, they were 0.05 V off. The measured values were interpolated or scaled from other doses, and the other elements and quantities are unchecked at this one. Measured with Al alone, in other stacks: +40 mV for each 10¹⁴/cm² (Suarez-Segovia et al., IEEE Electron Device Letters), and +0.12 V for 0.56 nm of its oxide (Zheng et al., IEEE Transactions on Electron Devices, 2022). Measured with Ti alone, in other stacks: about +0.25 V for 1 nm of its oxide (Maeng et al., Applied Physics Letters 96, 082905, 2010).", "limits": "There is no silicon channel, gate metal or fixed charge, and the layer was put at the interface by hand. The potentials have no explicit long-range electrostatics. PET-MAD's energies favour large dipoles more than r²SCAN's do, so it probably exaggerates differences between layers. The slab's free faces can set its gap. The melt's height is fixed by an assumed volume for each oxide, which the added thickness mostly repeats.", "note": "This is one small glass. Its step scatters from glass to glass by 0.6 to 1.2 V, depending on the layer, so only the mean of many is a prediction. A state's shares are as the DFT code divides it among the atoms, and another division would give other shares.", "zero_of_the_shifts": "The blank only adds HfO₂ to HfO₂, which should shift nothing, yet its vacuum step lies 0.21 ± 0.05 V from that of the stack with no layer, for an unknown cause. So the zero of these shifts is unsure by about that much, and those from the blank were mostly more negative than the measured ones.", "threshold_shift_of_all_cells_V": {"mean": 0.027, "standard_error": 0.071, "cells": 127, "mean_from_the_stack_with_no_layer": 0.244}, "r2SCAN": {"vacuum_step_hafnia_less_silica_eV": -0.965, "slab_gap_eV": 3.142, "highest_filled_state_shares": {"O": 0.93, "Si": 0.0, "Hf": 0.07, "Al": 0.0, "Ti": 0.0}, "lowest_empty_state_shares": {"O": 0.18, "Si": 0.01, "Hf": 0.03, "Al": 0.0, "Ti": 0.78}, "threshold_shift_V": 0.28, "largest_force_left_eV_per_angstrom": 0.096, "dopants": {"Al": {"effective_coordination_number": 3.92, "oxygen_bond_angstrom": 1.775, "share_of_its_oxygens_on_Si": 0.5, "share_of_its_oxygens_on_Hf": 0.62}, "Ti": {"effective_coordination_number": 4.01, "oxygen_bond_angstrom": 1.857, "share_of_its_oxygens_on_Si": 0.25, "share_of_its_oxygens_on_Hf": 0.62}}, "Si_O_Si_bridges": 43, "oxygens_on_one_Si": 10, "O_O_bonds": 0}, "structure_from_the_learned_potentials": {"cell_angstrom": [10.5, 10.5, 28.0], "elements": "O O O Si O Si Si Si O O O O O O Si O Si Si O O O O O O Si O Si O O Si Si Si O Si O O O Si Si O O O O O O O O Si O O O Si O Si O O O O O O Si O Si O Si O Si O Si O Si O O O O O O O Hf O O O O O O Hf Hf Hf O Hf O Hf O O Hf O O O O O O O O O O Hf O O Hf O O O O Hf O Hf Hf O O O O Hf O Hf O O Hf O O O Hf Hf O O Hf Hf Hf Hf O Hf Hf O O Hf O Al O O O Ti O O Al Ti O", "tags": "10100011111111100111100011000101010111110011101110101110000000100111000011211211212212221111122212121121122211221111222221211221111121222221222111111111111", "positions_angstrom": [[7.424, 8.89, 12.252], [4.009, 0.845, 5.921], [9.536, 1.964, 13.022], [4.506, 9.771, 6.036], [3.148, 3.468, 6.388], [2.521, 4.906, 6.985], [3.0, 5.044, 9.969], [9.215, 2.929, 9.434], [4.425, 1.031, 15.208], [5.595, 8.297, 14.307], [6.837, 3.71, 12.577], [8.417, 0.565, 11.13], [1.776, 5.738, 10.802], [9.536, 6.805, 15.154], [5.993, 1.34, 15.455], [4.399, 2.02, 8.281], [7.486, 9.611, 6.227], [4.384, 2.593, 9.806], [2.955, 0.755, 13.033], [4.503, 1.434, 10.892], [6.281, 9.758, 9.992], [7.993, 0.663, 6.086], [10.472, 0.589, 6.47], [8.596, 8.468, 5.813], [2.981, 0.518, 14.643], [5.329, 7.605, 11.674], [9.773, 7.464, 6.369], [3.448, 8.718, 5.325], [9.188, 4.302, 8.498], [3.864, 0.297, 11.789], [3.411, 1.947, 6.983], [5.825, 8.648, 12.761], [0.634, 7.739, 5.479], [9.871, 1.196, 11.621], [2.069, 1.305, 7.642], [2.869, 9.966, 10.797], [0.402, 10.415, 11.779], [7.706, 9.678, 10.787], [1.415, 6.594, 12.195], [8.151, 3.328, 10.527], [2.666, 6.396, 6.277], [0.243, 10.16, 8.866], [8.768, 8.718, 10.023], [3.024, 3.432, 10.17], [2.177, 5.921, 13.465], [9.349, 5.873, 6.296], [5.092, 10.035, 12.48], [1.501, 9.279, 11.322], [0.844, 8.24, 10.243], [8.902, 1.745, 8.364], [5.678, 3.501, 10.041], [9.834, 4.478, 7.01], [4.294, 5.719, 10.585], [6.831, 4.079, 11.026], [10.35, 2.229, 10.42], [1.863, 9.152, 7.165], [10.144, 7.732, 7.946], [6.03, 9.548, 5.454], [9.42, 3.087, 6.204], [0.948, 4.583, 7.158], [9.185, 1.55, 6.764], [3.348, 5.159, 8.342], [5.586, 6.625, 10.425], [7.209, 9.273, 7.79], [2.166, 7.961, 6.05], [1.629, 1.306, 15.057], [10.182, 8.685, 9.234], [6.878, 5.686, 10.684], [1.078, 0.036, 7.526], [4.611, 9.432, 7.634], [5.838, 8.989, 8.588], [5.655, 7.423, 8.977], [8.686, 6.111, 17.378], [3.32, 3.933, 15.302], [1.682, 4.287, 22.623], [7.995, 3.697, 18.368], [4.156, 2.619, 17.96], [4.121, 0.778, 22.673], [9.438, 2.236, 18.108], [6.285, 5.478, 16.648], [1.717, 2.54, 20.666], [5.406, 0.516, 19.072], [1.681, 0.787, 22.619], [6.933, 7.781, 22.624], [0.254, 1.199, 19.091], [5.558, 4.281, 21.15], [0.31, 4.284, 21.147], [8.226, 6.03, 22.247], [2.543, 0.639, 18.226], [6.829, 9.638, 18.255], [6.097, 2.675, 16.423], [7.114, 5.732, 18.558], [6.922, 1.457, 14.166], [4.123, 4.28, 22.674], [5.558, 0.779, 21.151], [9.371, 0.783, 22.675], [8.552, 3.71, 14.854], [1.719, 9.532, 20.665], [2.91, 4.632, 18.041], [9.374, 4.282, 22.673], [9.08, 9.385, 14.484], [8.622, 9.142, 17.209], [9.69, 2.535, 20.857], [1.956, 8.157, 12.397], [0.714, 4.096, 14.769], [8.225, 9.53, 22.249], [9.695, 9.535, 20.86], [4.442, 2.53, 20.86], [9.946, 7.55, 17.046], [9.332, 1.352, 16.176], [6.968, 6.032, 20.664], [9.693, 6.032, 20.854], [4.905, 9.167, 17.383], [6.232, 2.436, 18.498], [2.889, 9.453, 15.119], [7.972, 5.465, 15.395], [8.224, 2.532, 22.25], [4.443, 9.529, 20.857], [6.969, 9.526, 20.666], [6.933, 4.284, 22.62], [1.683, 7.78, 22.617], [4.256, 8.193, 15.755], [1.719, 6.028, 20.661], [8.947, 7.691, 13.455], [3.713, 6.34, 15.998], [4.443, 6.03, 20.857], [0.307, 0.785, 21.15], [6.744, 0.072, 16.24], [6.48, 7.693, 18.866], [5.633, 4.395, 19.013], [3.515, 9.666, 18.844], [2.088, 2.632, 18.519], [9.375, 7.78, 22.67], [7.814, 1.021, 18.474], [0.31, 7.781, 21.145], [5.561, 7.779, 21.15], [2.974, 6.029, 22.246], [2.973, 2.531, 22.249], [4.123, 7.779, 22.674], [4.478, 4.336, 16.808], [2.974, 9.528, 22.248], [6.967, 2.53, 20.667], [6.93, 0.78, 22.62], [1.769, 6.161, 18.558], [7.464, 6.446, 13.778], [8.499, 10.333, 15.8], [0.686, 2.806, 17.016], [0.178, 7.526, 18.904], [10.312, 6.722, 12.387], [2.084, 5.269, 15.135], [1.131, 6.397, 16.62], [2.926, 7.806, 18.592], [7.941, 2.719, 13.522], [0.241, 2.439, 15.252], [0.603, 4.249, 19.104]]}, "structure_after_r2SCAN": {"cell_angstrom": [10.5, 10.5, 28.0], "elements": "O O O Si O Si Si Si O O O O O O Si O Si Si O O O O O O Si O Si O O Si Si Si O Si O O O Si Si O O O O O O O O Si O O O Si O Si O O O O O O Si O Si O Si O Si O Si O Si O O O O O O O Hf O O O O O O Hf Hf Hf O Hf O Hf O O Hf O O O O O O O O O O Hf O O Hf O O O O Hf O Hf Hf O O O O Hf O Hf O O Hf O O O Hf Hf O O Hf Hf Hf Hf O Hf Hf O O Hf O Al O O O Ti O O Al Ti O", "tags": "10100011111111100111100011000101010111110011101110101110000000100111000011211211212212221111122212121121122211221111222221211221111121222221222111111111111", "positions_angstrom": [[7.437, 8.874, 12.231], [4.009, 0.845, 5.921], [9.56, 1.891, 12.99], [4.506, 9.771, 6.036], [3.148, 3.468, 6.388], [2.521, 4.906, 6.985], [3.006, 5.027, 9.958], [9.22, 2.927, 9.432], [4.418, 0.864, 15.116], [5.622, 8.23, 14.271], [6.826, 3.645, 12.565], [8.446, 0.546, 11.086], [1.766, 5.722, 10.743], [9.548, 6.659, 15.059], [5.992, 1.167, 15.339], [4.399, 2.02, 8.281], [7.486, 9.611, 6.227], [4.384, 2.574, 9.808], [2.919, 0.629, 12.974], [4.487, 1.408, 10.886], [6.29, 9.76, 9.984], [7.993, 0.663, 6.086], [10.472, 0.589, 6.47], [8.596, 8.468, 5.813], [2.969, 0.348, 14.577], [5.344, 7.577, 11.655], [9.773, 7.464, 6.369], [3.448, 8.718, 5.325], [9.188, 4.302, 8.498], [3.871, 0.233, 11.743], [3.411, 1.947, 6.983], [5.848, 8.618, 12.735], [0.634, 7.739, 5.479], [9.905, 1.161, 11.575], [2.069, 1.305, 7.642], [2.914, 9.882, 10.732], [0.444, 10.389, 11.711], [7.718, 9.661, 10.772], [1.397, 6.553, 12.136], [8.162, 3.311, 10.53], [2.666, 6.396, 6.277], [0.243, 10.16, 8.866], [8.772, 8.692, 10.012], [3.032, 3.42, 10.162], [2.131, 5.826, 13.388], [9.349, 5.873, 6.296], [5.104, 9.993, 12.446], [1.533, 9.235, 11.282], [0.872, 8.215, 10.196], [8.902, 1.745, 8.364], [5.688, 3.47, 10.025], [9.834, 4.478, 7.01], [4.296, 5.701, 10.58], [6.828, 4.047, 11.021], [10.372, 2.227, 10.397], [1.863, 9.152, 7.165], [10.144, 7.732, 7.946], [6.03, 9.548, 5.454], [9.42, 3.087, 6.204], [0.948, 4.583, 7.158], [9.185, 1.55, 6.764], [3.348, 5.159, 8.342], [5.591, 6.6, 10.411], [7.209, 9.273, 7.79], [2.166, 7.961, 6.05], [1.611, 1.108, 15.01], [10.187, 8.681, 9.232], [6.874, 5.649, 10.662], [1.078, 0.036, 7.526], [4.611, 9.432, 7.634], [5.838, 8.989, 8.588], [5.655, 7.423, 8.977], [8.666, 5.963, 17.279], [3.332, 3.757, 15.132], [1.715, 4.042, 22.506], [7.995, 3.513, 18.259], [4.162, 2.392, 17.828], [4.154, 0.533, 22.556], [9.456, 2.064, 18.05], [6.266, 5.307, 16.54], [1.75, 2.296, 20.55], [5.421, 0.293, 18.959], [1.714, 0.542, 22.503], [6.967, 7.537, 22.507], [0.28, 0.97, 18.972], [5.592, 4.036, 21.033], [0.343, 4.039, 21.031], [8.26, 5.786, 22.131], [2.573, 0.383, 18.107], [6.835, 9.42, 18.165], [6.094, 2.509, 16.299], [7.097, 5.513, 18.435], [6.916, 1.318, 14.048], [4.157, 4.035, 22.557], [5.591, 0.535, 21.034], [9.404, 0.538, 22.559], [8.548, 3.584, 14.803], [1.752, 9.287, 20.549], [2.889, 4.386, 17.867], [9.407, 4.037, 22.556], [9.118, 9.273, 14.437], [8.61, 8.958, 17.121], [9.723, 2.29, 20.741], [1.957, 8.106, 12.363], [0.723, 3.912, 14.669], [8.258, 9.285, 22.132], [9.728, 9.29, 20.743], [4.475, 2.285, 20.743], [9.953, 7.377, 16.955], [9.309, 1.213, 16.101], [7.002, 5.788, 20.547], [9.726, 5.788, 20.737], [4.92, 8.928, 17.281], [6.233, 2.216, 18.373], [2.885, 9.275, 15.03], [7.958, 5.344, 15.301], [8.257, 2.287, 22.134], [4.476, 9.284, 20.741], [7.003, 9.282, 20.55], [6.966, 4.039, 22.503], [1.716, 7.536, 22.5], [4.24, 8.002, 15.66], [1.752, 5.784, 20.544], [8.944, 7.598, 13.411], [3.71, 6.144, 15.881], [4.477, 5.785, 20.74], [0.34, 0.541, 21.033], [6.741, -0.08, 16.144], [6.463, 7.482, 18.796], [5.632, 4.162, 18.905], [3.518, 9.411, 18.758], [2.1, 2.371, 18.394], [9.408, 7.535, 22.553], [7.838, 0.821, 18.382], [0.343, 7.536, 21.028], [5.595, 7.534, 21.034], [3.007, 5.784, 22.129], [3.006, 2.287, 22.132], [4.156, 7.534, 22.557], [4.478, 4.113, 16.651], [3.008, 9.284, 22.131], [7.0, 2.286, 20.55], [6.963, 0.536, 22.503], [1.771, 5.913, 18.435], [7.453, 6.36, 13.711], [8.502, 10.188, 15.753], [0.69, 2.61, 16.914], [0.196, 7.296, 18.802], [10.295, 6.695, 12.283], [2.074, 5.095, 15.036], [1.118, 6.186, 16.514], [2.938, 7.551, 18.469], [7.936, 2.61, 13.468], [0.228, 2.263, 15.163], [0.594, 3.993, 18.986]]}, "run_times": ["melt and quench of 2 cells with the learned potential PET-MAD, 64 runs (155 atoms): 1,878 to 4,129 s each on 4 vCPUs (AMD EPYC, Intel Xeon).", "r²SCAN relaxation, 128 runs (155 atoms): 105 to 705 s each on 16 vCPUs (AMD EPYC, Intel Xeon).", "HSE06 single point, 4 runs (155 atoms): 358 to 824 s each on 16 vCPUs (AMD EPYC, Intel Xeon)."]}